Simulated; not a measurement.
{"formula": "Cu2CdSnSe2S2", "space_group": "C2", "property": "point defect", "of": {"defect": "N on S's site"}, "method": {"name": "HSE06 supercell at one k-point, with the atoms held where r²SCAN left them after a search in PBEsol, and corrected for its size", "program": "VASP 6.6.1, with our DFT code for the band gap and the permittivities, our DFT code for the step to the valence-band top, and pydefect 0.10.1 for the correction", "known_error": "Only two deep acceptors' levels were checked, which were 0.06 and 0.13 eV deeper than measured. Any check of this hybrid's levels against measurement, here or in the notes, used r²SCAN's step from the supercell's highest filled level to the valence-band top. None was repeated with the hybrid's own step, which is used here. That step is calculated in our DFT code, and is taken to be the same in VASP."}, "notes": ["Only the nearest neighbours are listed, so longer bonds may be left out.", "The remaining notes are on the crystal's structure and ground state.", "r²SCAN puts Cu's and Ag's filled d levels too high, so such a compound's gap is typically 0.6 to 1.1 eV too narrow, and can close."], "caution": "Some of these results are doubtful; see the notes after them.", "values": {"host_band_gap_eV": 0.86, "stable_charges": [0, -1], "transition_levels": [{"charges": "0/-1", "above_valence_band_eV": null, "below_conduction_band_eV": null}]}, "structure": {"cell": {"a": 12.514, "b": 5.706, "c": 5.722, "beta": 116.73}, "sites": [["Cu", "4c", 0.2497, 0, 0.7203], ["Cd", "2a", 0, 0.992, 0], ["Sn", "2b", 0, 0.5105, 0.5], ["Se", "4c", 0.143, 0.2598, 0.8858], ["S", "4c", 0.1374, 0.7453, 0.3945]], "relaxed_in": "r²SCAN", "starting_structure": "a calculated one from the Open Quantum Materials Database"}, "ground_state": {"method": "r²SCAN", "program": "our DFT code", "energy_above_hull_meV_per_atom": 16, "magnetic_order": "none"}, "notes_on_the_results": {"notes": ["Charges from +1 to −1 were calculated, in a supercell of 48 atoms whose images lie 10.6 Å apart. There, at one mean-value k-point, away from Γ, VASP relaxed ten defect structures with PBEsol, and then, with r²SCAN, the best at each charge that the defect held. A relaxation stops, often at its first step in the second functional, once it is predicted to gain under 4 meV more in the first or 8 meV in the second, and that gain is counted. One that runs out of steps may have up to 50 meV left. The size correction (after Kumagai and Oba) uses a static permittivity of 12.2 to 12.8 by axis, from our DFT code's perturbation theory with r²SCAN. That functional gives this crystal a direct gap of only 0.12 eV, so the permittivity is a rough one, from a coarse k-mesh that avoids the points of high symmetry.", "VASP then ran HSE06 on two of the defect's structures and on the perfect cell, with the atoms held. Those are the states that were stable in r²SCAN or might become so, and the hybrid hasn't tested any other charge. The valence-band top is the perfect cell's highest level, moved by HSE06's own step from its k-point to the true top, and the gap of 0.9 eV is HSE06's by our DFT code. These values leave out spin–orbit coupling, which hardly changes the ground state's gap. The step from the perfect cell's highest filled level to the valence-band top is 0.17 eV, by two HSE06 runs in our DFT code on r²SCAN's structures: the perfect supercell at its one k-point, and the crystal's own cell on a k-mesh. Having only one k-point shifts that level, usually downwards through the exact exchange, and counting the step from it cancels that error.", "A carrier that is widely spread in r²SCAN isn't shown to be localised in the hybrid. In so small a cell its exchange with itself and the size correction then make its level too deep, so that isn't settled. In our tests such acceptors came out 0.15 to 0.35 eV deeper than measured.", "As the Fermi level rises through the gap, the defect's charge goes from 0 to −1. (0/−1) isn't settled, and came out 0.31 eV above the valence-band top and 0.55 eV below the conduction-band bottom. No positive state was found to be stable in the gap.", "Counting from the valence-band top, the study from r²SCAN's energies, in the same gap, has (0/−1) at 0.10 eV.", "At a charge of −1, it has 2 Cu at 1.95 Å, 1 Sn at 2.04 Å and 1 Cd at 2.21 Å, where S had 2 Cu at 2.28 Å, 1 Sn at 2.46 Å and 1 Cd at 2.56 Å. At a charge of 0, with one unpaired electron and 63% of the atoms' spin on two Cu and one N, it has 2 Cu at 1.94 Å, 1 Sn at 2.05 Å and 1 Cd at 2.21 Å, where S had 2 Cu at 2.28 Å, 1 Sn at 2.46 Å and 1 Cd at 2.56 Å."]}, "run_times": {"this_property": ["Our DFT code, r²SCAN single point (8 atoms, 48 k-points): 10 s on 4 vCPUs (AMD EPYC).", "Our DFT code, HSE06 single point with band energies, 2 runs (8 atoms, 75 k-points): 2.0 min (bands at 1 k-point) and 2.0 min (bands at 5 k-points) on 16 vCPUs (AMD EPYC).", "Our DFT code, HSE06 single point (8 atoms, 75 k-points): 82 s on 16 vCPUs (AMD EPYC).", "Our DFT code, r²SCAN single point with band energies (8 atoms, 5×5×5 k-mesh, bands at 4 k-points): 16 s on 4 vCPUs (AMD EPYC).", "Our DFT code, r²SCAN DFPT permittivity and Born charges with their ground state (8 atoms, 48 k-points): 2.9 min on 16 vCPUs (AMD EPYC).", "Our DFT code, r²SCAN DFPT Γ-point phonons with their ground state (8 atoms, 48 k-points): 16 min on 16 vCPUs (AMD EPYC).", "pydefect, finite-size charge corrections, 10 runs: 1 to 2 s each on 4 vCPUs (AMD EPYC), summing to 18 s.", "Our DFT code, HSE06 single point of the perfect supercell for the step to the valence-band top (48 atoms, 1 k-point): 24 s on 16 vCPUs (Intel Xeon).", "Our DFT code, HSE06 single point with band edges for the step to the valence-band top (8 atoms, 125 k-points): 26 s on 16 vCPUs (Intel Xeon).", "Its runs, timed or not, include those on the perfect crystal, and the semilocal search for the defect's structures."]}}